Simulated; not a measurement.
{"formula": "MgAgAu4", "space_group": "C2/m", "property": "Bader charges", "method": {"name": "r²SCAN, with Bader's analysis of the density", "program": "our DFT code", "known_error": "In our tests on over 100 crystals, our DFT code's and VASP's mean charges of an element differed by 0.01 e in the median, and by about 0.3 e at most, in perchlorates, where our DFT code's match a calculation with all the electrons."}, "notes": ["Sites are numbered by element in the order of the structure's list, and are given only where an element's atoms differ by 0.05 e or more.", "A Bader charge is not an oxidation state: in a salt it's usually smaller, and in an alloy it also counts how the atoms share the space.", "Our own script averages the atoms' charges, and gives any maximum of the density on a bond between two like atoms of a non-metal or metalloid to those atoms.", "Electrons between the atoms, as in an electride, count as an atom's unless the density has a maximum there.", "The values leave out spin–orbit coupling."], "values": {"mean_charges_e": {"Mg": 1.64, "Ag": 0.11, "Au": -0.44}, "charges_of_unlike_sites_e": {"Au1": -0.5, "Au2": -0.37}, "mean_basin_volumes_Å3": {"Mg": 5.7, "Ag": 16.5, "Au": 20.5}}, "structure": {"cell": {"a": 5.008, "b": 8.787, "c": 5.016, "beta": 108.99}, "sites": [["Mg", "2a", 0, 0, 0], ["Ag", "2d", 0, 0.5, 0.5], ["Au", "4g", 0, 0.3342, 0], ["Au", "4h", 0, 0.1631, 0.5]], "relaxed_in": "r²SCAN", "starting_structure": "a calculated one from the Alexandria database"}, "ground_state": {"method": "r²SCAN", "program": "our DFT code", "energy_above_hull_meV_per_atom": 35, "magnetic_order": "none"}, "run_times": {"this_property": ["Our DFT code, r²SCAN single point with Bader charges (6 atoms, 864 k-points): 32 s on 4 vCPUs (AMD EPYC)."]}}